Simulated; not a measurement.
{"formula": "NiPd2Sn4", "space_group": "C2/m", "property": "Bader charges", "method": {"name": "r²SCAN, with Bader's analysis of the density", "program": "our DFT code", "known_error": "In our tests on over 100 crystals, our DFT code's and VASP's mean charges of an element differed by 0.01 e in the median, and by about 0.3 e at most, in perchlorates, where our DFT code's match a calculation with all the electrons."}, "notes": ["Sites are numbered by element in the order of the structure's list, and are given only where an element's atoms differ by 0.05 e or more.", "A Bader charge is not an oxidation state: in a salt it's usually smaller, and in an alloy it also counts how the atoms share the space.", "Our own script averages the atoms' charges, and gives any maximum of the density on a bond between two like atoms of a non-metal or metalloid to those atoms.", "Electrons between the atoms, as in an electride, count as an atom's unless the density has a maximum there.", "The values leave out spin–orbit coupling."], "caution": "The crystal's structure or ground state is in some doubt; see the notes after the results.", "structure": {"cell": {"a": 13.024, "b": 3.754, "c": 6.587, "beta": 118.55}, "sites": [["Ni", "2a", 0, 0, 0], ["Pd", "4i", 0.2503, 0, 0.2834], ["Sn", "4i", 0.0963, 0, 0.4458], ["Sn", "4i", 0.3741, 0, 0.0472]], "relaxed_in": "r²SCAN", "starting_structure": "a calculated one from the Alexandria database"}, "values": {"mean_charges_e": {"Ni": -0.4, "Pd": -0.69, "Sn": 0.45}, "charges_of_unlike_sites_e": {"Sn1": 0.38, "Sn2": 0.51}, "mean_basin_volumes_Å3": {"Ni": 14.4, "Pd": 20.3, "Sn": 21.6}}, "ground_state": {"method": "r²SCAN", "program": "our DFT code", "energy_above_hull_meV_per_atom": 55, "magnetic_order": "none"}, "notes_on_the_results": {"notes": ["The remaining notes are on the crystal's structure and ground state.", "The crystal's relaxation began in space group P-1 with 7 atoms in the primitive cell, and ended within 0.03 Å of the higher symmetry of space group C2/m.", "Another structure of this formula, one from Alexandria in space group R-3m, lies 21 meV per atom below the crystal."]}, "run_times": {"this_property": ["Our DFT code, r²SCAN single point with Bader charges (7 atoms, 616 k-points): 12 s on 16 vCPUs (AMD EPYC)."]}}